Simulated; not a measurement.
{"formula": "Sc3Ir2PdSn3", "space_group": "P-62m", "property": "phonon-limited electrical resistivity", "method": {"name": "Harmonic phonons and their coupling to the electrons by linear response in r²SCAN, without spin–orbit coupling, and then the Boltzmann equation, whose result our own script scales to the converged plasma energy", "program": "dft", "known_error": "In our tests it gave 0.35 to 1.6 times the measured resistivities of 37 compounds, and typically 0.85 times."}, "notes": ["The mesh of phonons stands for a supercell 13 Å wide. The electrons' smearing of 0.4 eV, with which the phonons were calculated, can hide a weak charge-density wave. For the sums over the Fermi surface, the phonons and their coupling were interpolated onto a much denser mesh.", "The resistivity that is given without an axis is the inverse of the conductivity's mean over directions, the mean free path is a mean too, and the plasma energy a root mean square.", "Spin–orbit coupling is left out, which may matter with Ir.", "In our tests on 20 superconductors, λ in r²SCAN was typically 1.5 times the value inferred from experiment."], "structure": {"cell": {"a": 7.629, "c": 3.343}, "sites": [["Sc", "3f", 0.3922, 0, 0], ["Ir", "2d", "1/3", "2/3", 0.5], ["Pd", "1a", 0, 0, 0], ["Sn", "3g", 0.7175, 0, 0.5]], "relaxed_in": "r²SCAN", "starting_structure": "a calculated one from the Open Quantum Materials Database"}, "values": {"resistivity_300K_microohm_cm": 47, "resistivity_by_axis_300K_microohm_cm": {"a": 94, "c": 24}, "resistivity_rise_300K_percent_per_K": 0.35, "resistivity_77K_microohm_cm": 8.6, "resistivity_of_8nm_wire_along_best_of_three_axes_300K_microohm_cm": 36, "current_weighted_mean_free_path_300K_nm": 13, "drude_lifetime_300K_fs": 19, "electronic_thermal_conductivity_by_wiedemann_franz_300K_W_per_m_K": 15, "plasma_energy_eV": 2.3, "plasma_energy_by_axis_eV": {"a": 1.4, "c": 3.5}, "root_mean_square_fermi_speed_1e6_m_per_s": 0.46, "states_of_both_spins_at_fermi_level_per_eV_per_atom": 0.18, "electron_phonon_coupling_lambda": 0.19, "transport_electron_phonon_coupling": 0.27, "phonon_energy_below_which_half_of_the_transport_coupling_lies_meV": 11, "phonon_energy_below_which_half_of_the_resistivity_at_77K_lies_meV": 8.5}, "ground_state": {"method": "r²SCAN", "program": "dft", "energy_above_hull_meV_per_atom": 0, "magnetic_order": "none"}, "notes_on_the_results": {"notes": ["In μΩ cm, the resistivity is 1207 times the transport coupling, λ_tr, over the square of the plasma energy in eV, times 0.97 for how fully 300 K excites the phonons, and times 0.82 for the rest: the current favours the states that scatter least, and the bands change within kT of the Fermi level. The rise with temperature and the value at 77 K are by Ziman's formula, which at 77 K lay 10 to 80% above the full Boltzmann equation in our tests.", "The wire is a square one along c, the best of three directions at right angles, whose walls scatter every electron diffusely. Wires in other directions may differ: in our two tests on cubic metals, they gave up to 7% more in NiAl, and about twice as much in ReO₃.", "The mean free path isn't scaled to the converged plasma energy, and its convergence with the mesh for the Fermi surface wasn't checked. With an eighth of the points on the mesh for the Fermi surface, the resistivity comes out 7% lower, and changes by up to 8% along single directions, and the wire's differs by 7%. That is usually mostly the coarser mesh's own error, and no error bar. The full mesh's density of states is within 3% of the converged one. The phonons' own mesh wasn't refined."]}, "run_times": {"this_property": ["r²SCAN single point, 2 runs (9 atoms): 11 s (63 k-points) and 39 s (735 k-points) on 4 vCPUs (Intel Xeon).", "r²SCAN relaxation (9 atoms, 275 k-points, 3 steps): 31 s on 4 vCPUs (Intel Xeon).", "r²SCAN DFPT electron–phonon coupling with its ground state, Boltzmann resistivity and Eliashberg equations (9 atoms, 128 k-points, 16-point q-mesh, 3,456-point fine k- and q-mesh): 6.5 min on 60 vCPUs (Intel Xeon).", "Together these used 6.6 vCPU-hours."]}}